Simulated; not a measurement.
{"formula": "Zr6C2NS3", "space_group": "C2/m", "property": "optical response and colour of a metal", "method": {"name": "r²SCAN", "program": "dft", "known_error": "In our tests on 21 metals, its reflectance near 633 nm missed the measured one by 4 percentage points in the median, but by 19 to 28 in copper, TiN and AuAl₂, and in an earlier test by 38 in VN."}, "notes": ["The spectrum is that of independent particles, without local fields or spin–orbit coupling. The free electrons' damping isn't calculated, but taken as 0.1 eV. The transitions between bands are smeared by 0.1 eV, and their lifetimes, which would smooth peaks and dips, are left out.", "A reflectance is a flat surface's at normal incidence, and the colour is that of its mirror reflection in daylight. They and ε are means over polarisations. The film is free-standing and has that mean ε, and the sunlight is AM1.5G. The sphere is far smaller than the wavelength, and a value for a range is a mean over photon energy.", "The lowest plasmon is taken as the first energy at which ε₁ rises through zero with an ε₂ under 2, or under 5 if that zero is sharp. The strongest peak of energy loss can lie far higher. Over 8 eV ε₁ often grazes zero, so the plasmon can be many eV wide, and another zero could have counted. Its energy hasn't been tested against measurement."], "structure": {"cell": {"a": 5.964, "b": 10.332, "c": 6.344, "beta": 108.3}, "sites": [["Zr", "4i", 0.2694, 0, 0.8041], ["Zr", "8j", 0.2327, 0.1674, 0.1955], ["C", "4g", 0, 0.3335, 0], ["N", "2a", 0, 0, 0], ["S", "2d", 0, 0.5, 0.5], ["S", "4h", 0, 0.1676, 0.5]], "relaxed_in": "r²SCAN", "starting_structure": "a calculated one from the Alexandria database"}, "values": {"unscreened_plasma_energy_of_free_electrons_eV": 4.04, "least_unscreened_plasma_energy_over_polarisations_eV": 1.42, "polarisation_of_plasmon_and_onset": "in the direction in which the crystal conducts best", "lowest_plasmon_eV": 20.2, "interband_onset_eV": null, "reflectance_percent": {"450 nm": 34, "550 nm": 42, "633 nm": 53, "650 nm": 54}, "permittivity_at_633_nm": {"ε1": 3.4, "ε2": 8.7}, "interband_ε2": {"0.5 eV": 33, "0.75 eV": 29, "1 eV": 19, "1.25 eV": 14, "1.5 eV": 12, "2 eV": 8.5, "3 eV": 11, "5 eV": 8.1}, "colour_CIELAB": {"L*": 72, "a*": 4, "b*": 11, "C*": 12}, "sunlight_absorbed_by_an_opaque_piece_percent": 47, "daylight_through_a_10_nm_film_percent": 42, "width_of_hyperbolic_range_eV": 0.13, "absorption_of_a_small_sphere_in_water_um2_per_um3": {"400 to 700 nm": 22, "700 to 1350 nm": 5.0}, "mean_interband_ε2_from_800_to_2500_nm": 20}, "ground_state": {"method": "r²SCAN", "program": "dft", "energy_above_hull_meV_per_atom": 86, "magnetic_order": "none"}, "notes_on_the_results": {"notes": ["The free electrons' plasma energy is 4.04 eV (4.9 along a, 4.8 along b and 1.4 perpendicular to the ab plane). The plasmon is given for light polarised in the direction in which the crystal conducts best. That polarisation's ε₁ first rises through zero at 2.51 eV, but with an ε₂ of 5.8 that is too damped to count as a plasmon. The lowest zero that is sharp, or has little loss, is the plasmon at 20.20 eV.", "Up to 8 eV, the mean ε₂ of the transitions between bands has local peaks of 12 at 3.2 eV and 9.7 at 5.8 eV. For light polarised in the direction in which the crystal conducts best, the ε₂ of the transitions between bands is already over 1 at 0.3 eV, the lowest energy that is looked at, so no onset is given. A clear window, in which it stays under 1 just above the plasmon, is looked for only where the plasmon lies under 5 eV.", "At 633 nm, by axis, ε is −5.2 + 7.2i along a, −5.1 + 7.1i along b and 20 + 12i perpendicular to the ab plane. Depending on the polarisation, the reflectance runs from 45 to 57%, a contrast of 12 points.", "Between 0.5 and 5 eV, a small sphere of it in water absorbs with its most prominent peak at 2.48 eV, where its cross-section for each volume is 25 μm² per μm³ and ε is −0.20 + 6.0i for the polarisation that absorbs most. By 5 eV that cross-section has risen further, to 34. The sphere's plasmon needs ε₁ near −3.5 and a small ε₂.", "From 0.49 eV to 0.62 eV the crystal is hyperbolic: ε₁ is negative for one polarisation and positive for another, and in both larger in size than ε₂. The loss matters least at 0.52 eV, where ε is −74 + 61i along b and 10 + 8.2i perpendicular to the ab plane. Its lower end is set by the positive ε₁, and just beyond it ε is 8.8 + 9.0i perpendicular to the ab plane. Its upper end is set by the negative ε₁, and just beyond it ε is −49 + 50i along a."]}, "run_times": {"this_property": ["r²SCAN single point with independent-particle optics (12 atoms, 360 k-points, 140 bands, k·p interpolation between the k-points): 68 s on 16 vCPUs (AMD EPYC)."]}}